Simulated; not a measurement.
{"formula": "TiPd5Zn4", "space_group": "P4/mmm", "property": "Bader charges", "method": {"name": "r²SCAN, with Bader's analysis of the density", "program": "our DFT code", "known_error": "In our tests on over 100 crystals, our DFT code's and VASP's mean charges of an element differed by 0.01 e in the median, and by about 0.3 e at most, in perchlorates, where our DFT code's match a calculation with all the electrons."}, "notes": ["Sites are numbered by element in the order of the structure's list, and are given only where an element's atoms differ by 0.05 e or more.", "A Bader charge is not an oxidation state: in a salt it's usually smaller, and in an alloy it also counts how the atoms share the space.", "Our own script averages the atoms' charges, and gives any maximum of the density on a bond between two like atoms of a non-metal or metalloid to those atoms.", "Electrons between the atoms, as in an electride, count as an atom's unless the density has a maximum there.", "The remaining notes are on the crystal's structure and ground state.", "r²SCAN can give a metal moments that are too large, or that the real one lacks, and can choose the wrong order."], "caution": "The crystal's structure or ground state is in some doubt; see the notes after the results.", "values": {"mean_charges_e": {"Ti": 1.34, "Pd": -0.63, "Zn": 0.45}, "charges_of_unlike_sites_e": {"Pd1": -0.47, "Pd2": -0.87, "Pd3": -0.47}, "mean_basin_volumes_Å3": {"Ti": 10.6, "Pd": 17.3, "Zn": 11.3}}, "structure": {"cell": {"a": 2.88, "c": 17.155}, "sites": [["Ti", "1a", 0, 0, 0], ["Pd", "1d", 0.5, 0.5, 0.5], ["Pd", "2h", 0.5, 0.5, 0.1086], ["Pd", "2h", 0.5, 0.5, 0.3046], ["Zn", "2g", 0, 0, 0.2072], ["Zn", "2g", 0, 0, 0.4024]], "relaxed_in": "r²SCAN", "starting_structure": "a calculated one from the Alexandria database"}, "ground_state": {"method": "r²SCAN", "program": "our DFT code", "energy_above_hull_meV_per_atom": 17, "magnetic_order": "antiferromagnetic", "kind_of_order_is_decided_in_this_method": false}, "notes_on_the_results": {"notes": ["The remaining notes are on the crystal's structure and ground state.", "The magnetic order is undecided, since the lowest states are too close to rank with confidence."]}, "run_times": {"this_property": ["Our DFT code, r²SCAN single point with Bader charges (20 atoms, 288 k-points, spin-polarised): 36 s on 16 vCPUs (AMD EPYC)."]}}